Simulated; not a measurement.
{"formula": "MgZn3S4", "space_group": "Pm", "property": "pair of antisites", "of": {"defect": "Mg and Zn on each other's sites", "charge": 0}, "method": {"name": "r²SCAN supercell, relaxed in a fixed cell", "program": "dft", "known_error": "It wasn't checked against measurement; in our tests larger cells changed it by up to 0.52 eV, and may change it by more where the two atoms aren't neighbours or leave their sites."}, "notes": ["Two nearby atoms of unlike elements, from among Mg and Zn, were exchanged in a supercell of 64 atoms that repeats every 12.0 Å, and all atoms were relaxed in the fixed cell.", "Only the neutral defect was calculated, though in a crystal with a gap a charged one may cost less.", "An element's sites are numbered in the order in which the structure lists them.", "The remaining notes are on the crystal's structure and ground state.", "The gap in r²SCAN is typically 20 to 30% too narrow, by our tests."], "values": {"energy_to_exchange_two_nearby_atoms_eV": -0.07}, "structure": {"cell": {"a": 6.308, "b": 3.856, "c": 6.694, "beta": 90.03}, "sites": [["Mg", "1a", 0, 0, 0], ["Zn", "1a", 0.4992, 0, 0.6632], ["Zn", "1b", 0.4993, 0.5, 0.17], ["Zn", "1b", 1, 0.5, 0.5004], ["S", "1a", 0.1276, 0, 0.6577], ["S", "1a", 0.6125, 0, 0.9988], ["S", "1b", 0.1301, 0.5, 0.1768], ["S", "1b", 0.6271, 0.5, 0.5006]], "relaxed_in": "r²SCAN", "starting_structure": "a calculated one from the Alexandria database"}, "ground_state": {"method": "r²SCAN", "program": "dft", "energy_above_hull_meV_per_atom": 19, "magnetic_order": "none"}, "notes_on_the_results": {"notes": ["The cheapest pair is Mg–Zn1 (3.87 Å), whose exchange takes −0.07 eV. Since that is below zero, the crystal is lower with some atoms exchanged than in this order.", "The mean distance to the atoms that were nearest to each site goes from 2.42 to 2.34 Å with Zn on Mg's site (4 S) and from 2.35 to 2.44 Å with Mg on Zn1's site (4 S).", "The crystal's gap in r²SCAN is 2.94 eV, and the swap leaves no level deep in it, and no free electrons or holes.", "A learned potential (PET-OMat) gave DFT its first guesses, and found no other low minimum by pushing the atoms around this pair, leaving aside any in which it goes back. Also relaxed: Mg–Zn2 (3.86 Å), 0.01 eV higher; Mg–Zn3 (3.86 Å), 0.05 eV higher."]}, "run_times": {"this_property": ["The learned potential PET-OMat, relaxations of a supercell with an antisite pair (64 atoms, 3 defect positions): 29 s on 16 vCPUs (Intel Xeon).", "r²SCAN relaxation in a fixed cell, 4 runs (64 atoms, 4 k-points): from 13 s (4 steps) to 24 s (3 steps) on 16 vCPUs, summing to 82 s.", "r²SCAN single point, 9 runs (64 atoms): from 17 s (4 k-points, spin-polarised) to 68 s (16 k-points) on 16 vCPUs, summing to 6.6 min.", "r²SCAN single point, 2 runs (8 atoms): 10 s (32 k-points) and 16 s (128 k-points) on 4 vCPUs (Intel Xeon).", "Together these used 2.3 vCPU-hours.", "Its runs, timed or not, include those on the perfect crystal."]}}